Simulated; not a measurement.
{"formula": "CsGdHgSe3", "space_group": "Cmcm", "property": "relaxed structure and ground state", "method": {"name": "LAK", "program": "VASP 6.6.1", "in_general": "The crystal is relaxed with density functional theory in VASP, a plane-wave PAW code, using LAK, a meta-GGA functional, with spin. DFT starts from a learned potential's guess (PET-MAD or PET-OMat) where that lies near the starting structure, and from the starting structure too where the guess goes far. A few collinear magnetic orders are tried wherever a moment survives, and the relaxation keeps the starting symmetry unless such an order lowers it. All this is at 0 K, for perfectly ordered crystals, without zero-point energy, spin–orbit coupling, a Hubbard U or long-range dispersion forces. VASP gives the energies, forces and stresses, and our own optimiser moves the atoms and the cell, with the stress corrected for the finite cutoff."}, "values": {"volume_Å3_per_atom": 33.54, "density_g_per_cm3": 6.0, "formation_energy_eV_per_atom": -1.311, "band_gap_eV": 2.02, "least_direct_gap_eV": 2.02, "magnetic_order": "antiferromagnetic", "net_spin_moment_μB_per_formula_unit": 0.0, "largest_atomic_spin_moment_μB": 7.01}, "structure": {"cell": {"a": 4.388, "b": 16.16, "c": 11.354}, "sites": [["Cs", "4c", 0, 0.2611, 0.25], ["Gd", "4a", 0, 0, 0], ["Hg", "4c", 0, 0.5542, 0.25], ["Se", "4c", 0, 0.9438, 0.25], ["Se", "8f", 0, 0.3785, 0.5405]], "relaxed_in": "LAK", "starting_structure": "a measured one from the Crystallography Open Database", "before_relaxation": {"space_group": "Cmcm", "cell": {"a": 4.276, "b": 15.877, "c": 11.114}, "sites": [["Cs", "4c", 0, 0.2566, 0.25], ["Gd", "4a", 0, 0, 0], ["Hg", "4c", 0, 0.546, 0.25], ["Se", "4c", 0, 0.9392, 0.25], ["Se", "8f", 0, 0.3772, 0.544]]}}, "measured": ["Measured at 153 K: a = 4.276 Å, b = 15.877 Å and c = 11.114 Å (Mitchell et al., Inorganic Chemistry, 2003; COD 4313801). The relaxed volume is 6.7% larger. In the measured cell, the relaxed fractional coordinates put every atom within 0.13 Å of its measured place."], "notes_on_the_results": {"notes": ["Relaxed CsGdHgSe₃: space group Cmcm, 12 atoms in the primitive cell, 33.54 Å³ per atom, 6.00 g/cm³", "Neighbours: Cs has 8 Se (2 at 3.68, 2 at 3.81 and 4 at 3.94 Å). Gd has 6 Se at 2.98 Å [GdSe₆ octahedron, angles 85 to 95°]. Hg has 4 Se (2 at 2.62 and 2 at 2.83 Å) [HgSe₄ tetrahedron, angles 102 to 131°]. Se1 has 2 Hg at 2.83 Å, 2 Gd at 2.98 Å and 2 Cs at 3.68 Å. Se2 has 1 Hg at 2.62 Å, 2 Gd at 2.98 Å and 3 Cs (1 at 3.81 and 2 at 3.94 Å). The shortest Gd–Hg distance is 3.69 Å and Cs–Hg 4.00 Å.", "Formation energy: −1.311 eV per atom, from bcc Cs (space group Im-3m), ferromagnetic hcp Gd (space group P6_3/mmc), fcc Hg (space group Fm-3m, not its usual form) and trigonal Se (space group P3_121).", "Magnetism: antiferromagnetic, with no net moment. Spins are parallel out to 4.39 Å, and opposed in all of the Gd–Gd pairs at 5.68 Å and in all at 7.17 Å. The spins form alternating (001) layers, 5.7 Å apart. The pairs that Se bridges at over 140° are Gd–Se–Gd at 5.68 Å (145°), all opposed. The moments within atomic spheres, whose radii are about 0.4 of each atom's shortest bond and so grow with it, are Gd ±7.01 μB.", "No state is clearly lower than this one, of those found from nine collinear starts. On the structure relaxed from parallel spins, rougher runs with fewer k-points give the states these energies in meV per Gd, by the share of Gd–Gd pairs that are opposed: all at 4.39 Å, all at 5.68 Å and half at 8.37 Å, −2.2; all at 4.39 Å, half at 5.68 Å and half at 8.37 Å, −2.1; this order (none at 4.39 Å, all at 5.68 Å and none at 8.37 Å), −1.3; none at 4.39 Å, all at 5.68 Å and all at 8.37 Å, −1.2; parallel, 0. With the full k-points, and relaxed only where that promised a gain, this state lies 1.1 meV per Gd below parallel spins. Relaxing this order promised next to no gain, so its structure is the one to which the parallel start relaxed. The list leaves out further states, from −1.0 up.", "Band gap (LAK): 2.02 eV, direct, at Γ."]}, "run_times": {"this_calculation": ["VASP, LAK single point, 10 runs (spin-polarised, light settings): from 7.1 min (12 atoms, 12 k-points) to 25 min (24 atoms, 12 k-points) on 4 vCPUs, summing to 2.5 h.", "VASP, LAK single point, 6 runs (spin-polarised): from 7.7 min (12 atoms, 81 k-points) to 36 min (24 atoms, 40 k-points) on 16 vCPUs (AMD EPYC), summing to 88 min.", "The learned potential PET-OMat, finite-difference Hessian to precondition DFT's relaxation (12 atoms): 12 s on 4 vCPUs (AMD EPYC).", "VASP, LAK relaxation (12 atoms, 20 k-points, spin-polarised, 4 steps): 17 min on 16 vCPUs (AMD EPYC).", "VASP, LAK single point with band energies (12 atoms, 80 k-points, bands at 67 k-points, spin-polarised): 26 min on 16 vCPUs (AMD EPYC).", "Together these used 45 vCPU-hours."]}}